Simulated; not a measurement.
{"formula": "Pd(O2)Cl2", "space_group": "P-1", "property": "relaxed structure and formation energy", "method": {"name": "r²SCAN+rVV10", "program": "dft", "known_error": "On crystals of molecules or chains in our tests, it missed measured formation enthalpies by 0.07 eV per atom and volumes by 3% on average. Its competing phases and elements may have used any of our builds. Put on one zero, their energies agreed within 0.13 meV per atom in nine of ten, but about one magnetic run in fifty ended in another state."}, "notes": ["The hull is built from a list of measured and predicted phases of these elements, in the same method. Most of those were relaxed by a learned potential and then loosely by DFT, which in a few left the potential's cell as it was.", "In our tests the cohesive energies of 22 transition metals missed by 0.4 eV per atom on average, and a compound carries its elements' errors in proportion.", "The formation energy is relative to fcc Pd (ferromagnetic in r²SCAN+rVV10, unlike the real metal; the moments lower that metal by about 10 meV per Pd atom), Cl₂ molecules and O₂ molecules.", "Its gap is called direct or indirect in the zone of the magnetic cell, which is twice as large as the crystal's primitive cell and folds its bands.", "Where the moments lie on non-metals, the gap in r²SCAN+rVV10 can be far narrower than a hybrid functional's.", "r²SCAN+rVV10 can choose the wrong magnetic order, or give one to a crystal that really has none."], "structure": {"cell": {"a": 3.36, "b": 3.776, "c": 8.948, "alpha": 80.76, "beta": 89.8, "gamma": 66.13}, "sites": [["Pd", "1a", 0, 0, 0], ["Cl", "2i", 0.4594, 0.0929, 0.8196], ["O", "2i", 0.1109, 0.8263, 0.5185]], "relaxed_in": "r²SCAN+rVV10", "before_relaxation": {"source": "a calculated one from the Alexandria database", "space_group": "C2/m", "cell": {"a": 7.936, "b": 3.412, "c": 10.943, "beta": 95.39}, "sites": [["Pd", "2a", 0, 0, 0], ["Cl", "4i", 0.4853, 0, 0.8544], ["O", "4i", 0.4425, 0, 0.458]]}}, "values": {"formation_energy_eV_per_atom": -0.422, "energy_above_hull_meV_per_atom": 50, "cohesive_energy_eV_per_atom": 2.98, "band_gap_eV": 1.23, "gap_is_direct": false, "least_direct_gap_eV": 1.4, "density_g_per_cm3": 3.4, "volume_Å3_per_atom": 20.45, "magnetic_order": "antiferromagnetic", "kind_of_order_is_decided_in_this_method": true, "net_moment_μB_per_formula_unit": 0.0, "dimensions_of_bonding": 1, "is_polar": false, "nearest_neighbours_Å": {"O–O": 1.21, "Pd–Cl": 2.31}, "neighbours": {"Pd": "4 Cl at 2.31 Å [PdCl₄ square, angles 87 to 93°]", "Cl": "2 Pd at 2.31 Å (93° apart)", "O": "1 O at 1.21 Å"}, "shortest_distances_of_other_pairs_Å": {"Pd–Pd": 3.36}, "lowest_mixture_of_other_formulas": [{"formula": "PdCl3", "space_group": "C2/c", "share_of_atoms": 0.533, "formation_energy_eV_per_atom": -0.661, "structure_is_by_analogy": true}, {"formula": "O2", "space_group": "C2/m", "share_of_atoms": 0.267, "formation_energy_eV_per_atom": -0.068, "structure_is_from": "the Materials Project"}, {"formula": "PdO2", "space_group": "Pnnm", "share_of_atoms": 0.2, "formation_energy_eV_per_atom": -0.506, "structure_is_by_analogy": true}], "energy_above_that_mixture_meV_per_atom": 50}, "notes_on_the_results": {"notes": ["DFT reaches this structure both by itself and after a learned potential has taken the relaxation's first steps. No distortion of lower symmetry was looked for, except any that an order of spins or orbitals brings, so the crystal may be unstable against one.", "The crystal's relaxation began in space group C2/m with 5 atoms in the primitive cell, and didn't keep that symmetry.", "Through its 4 Cl, Pd shares edges with 2 Pd. That count leaves out O.", "The strongest bonds, judged by their lengths, form chains and separate O₂ groups, and the shortest contact between those is O–O at 2.84 Å. That joins two of one kind of part, and not parts of different kinds.", "Another structure of this formula, one from Alexandria in space group C2/m, lies 1 meV per atom above the crystal, which counts as a tie, and its volume is about 2% larger."]}, "run_times": {"relaxation_and_ground_state": ["The learned potential PET-MAD, first guess at the structure, which DFT may not use (5 atoms): 13 s on 4 vCPUs (Intel Xeon).", "r²SCAN+rVV10 single point, 20 runs: from 3 s (5 atoms, 60 k-points, light settings) to 23 s (10 atoms, 36 k-points, spin-polarised, light settings) on 4 vCPUs, summing to 4.1 min.", "r²SCAN+rVV10 single point, 5 runs (spin-polarised, light settings): from 6 s (10 atoms, 120 k-points) to 33 s (20 atoms, 32 k-points) on 16 vCPUs, summing to 74 s.", "r²SCAN+rVV10 relaxation, 13 runs (spin-polarised): from 4 s (5 atoms, 98 k-points, 2 steps) to 42 s (10 atoms, 36 k-points, 27 steps) on 16 vCPUs, summing to 3.8 min.", "r²SCAN+rVV10 relaxation, 2 runs (5 atoms, spin-polarised): 12 s (48 k-points, 10 steps) and 18 s (54 k-points, 2 steps) on 4 vCPUs.", "r²SCAN+rVV10 single point with band energies, 4 runs (10 atoms, 224 k-points, spin-polarised): from 12 s (bands at 179 k-points) to 17 s (bands at 8 k-points) on 16 vCPUs, summing to 62 s.", "Together these used 1.9 vCPU-hours."]}}